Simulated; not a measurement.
{"material": "amorphous As₁₈Se₄₄Te₃₈", "family": "selector and phase-change alloys", "design": {"base": "Se", "second": "As", "second_percent": 18, "third": "Te", "third_percent": 38, "fourth": null, "fourth_percent": 0}, "nominal_atomic_percent": {"As": 18.0, "Se": 44.0, "Te": 38.0}, "method": "One cell of this glass, which learned potentials quenched from the melt and DFT then relaxed. One cell's values scatter about the glass's. The melts were cooled under a load, which was chosen to bring six trial glasses near their measured densities. So fast a quench leaves more disorder than a real glass has, and the composition may really crystallise or unmix. VASP then calculated the cells in r²SCAN+rVV10 at one k-point, without spin. A cell counts as relaxed if no force is over 0.15 eV/Å. A learned potential proposes how the ions follow a strain or a field, and directions in which it slides are pinned. That can leave one cell's modulus a fifth too high. The moduli are Voigt's averages, an upper bound. Neighbours are counted within 0.4 Å of the sum of their covalent radii but not across four-membered rings, and their means are over the atoms. The mean bond length averages each kind of bond's median. The formation energy is from the elements' crystals and molecules, whose runs had their own cutoff and k-meshes, with no correction. The electrons' responses are plain r²SCAN's. The spectrum is of independent electrons on a finer mesh, with the empty bands raised by HSE06's shift. Tauc's line is fitted where α is 100,000 to 400,000 per cm. The index is at 1550 nm, from that spectrum alone. The index leaves out the defects' absorption, below the Tauc gap or under 0.25 eV in r²SCAN. A nearly gapless cell's index can be a fifth from the others'.", "check_against_measurements": {"summary": "Against measurements on chalcogenide films and glasses, this method's mean error, and its root-mean-square error in a change, were: density 3% low and 4% (32 cases, and 1 with no value); Young's modulus 14% low and 20% (32 cases); index 7% high and 11% (18 cases); dielectric constant κ 4% high and 24% (8 cases, and 2 with no value); Tauc gap 22% low and 29% (27 cases). Over amorphous materials of all sorts, they were 1% high and 2% for 50 bond lengths, and 1% high and 13% for 53 coordination numbers. Between like materials the Tauc gap did no better than predicting no change. There were too few cases to judge dielectric constant κ. No formation energy or thermal conductivity was compared.", "properties": {"density": {"bar": "met", "least_change_taken_as_resolved": "10%"}, "Young's modulus": {"bar": "missed, with an error in a change of 20%, against a bar of 13% and 44% for predicting no change", "least_change_taken_as_resolved": "22%"}, "refractive index": {"bar": "missed, with an error in a change of 11%, against a bar of 3.5% and 22% for predicting no change", "least_change_taken_as_resolved": "13%"}, "mean bond length": {"bar": "missed, with an error in a change of 2.7% among films, against a bar of 2% and 22% for predicting no change", "least_change_taken_as_resolved": "4%"}, "mean coordination number": {"bar": "missed, with an error in a change of 13% (15% among films), against a bar of 10% and 69% for predicting no change", "least_change_taken_as_resolved": "17%"}}, "failed": {"Tauc gap, between like materials": "an error in a change of 29%, against a bar of 9% and 24% for predicting no change"}}, "atoms_in_the_cell": {"As": 18, "Se": 44, "Te": 38}, "density_g_per_cm3": 4.977, "youngs_modulus_gpa": 15.057, "mean_coordination": 2.24, "mean_bond_length_angstrom": 2.563, "formation_energy_ev_per_atom": 0.047, "bulk_modulus_gpa": 15.169, "shear_modulus_gpa": 5.641, "failures": [], "structure_from_the_learned_potential": {"cubic_cell_side_angstrom": 14.727, "positions_angstrom": {"As": [[8.261, 3.326, 0.776], [0.321, 10.632, 7.715], [6.824, 8.921, 11.113], [3.607, 11.295, 6.076], [10.54, 6.11, 0.845], [8.967, 9.832, 13.773], [0.095, 13.862, 9.687], [12.888, 0.327, 0.535], [10.649, 10.018, 7.003], [6.629, 5.172, 1.024], [2.966, 11.492, 13.861], [6.622, 13.442, 7.146], [1.058, 1.437, 1.892], [5.418, 2.081, 6.222], [12.741, 4.976, 13.098], [2.523, 6.179, 8.211], [6.495, 4.341, 12.06], [13.503, 2.069, 8.835]], "Se": [[1.325, 12.427, 0.511], [9.34, 3.811, 2.926], [5.786, 6.893, 10.427], [4.778, 10.226, 11.187], [13.447, 1.507, 2.561], [5.064, 4.516, 14.01], [12.899, 1.649, 6.474], [11.149, 7.613, 13.725], [12.6, 0.035, 9.774], [5.856, 6.188, 6.606], [10.457, 3.127, 9.979], [10.665, 1.189, 0.478], [4.357, 1.16, 1.328], [14.602, 3.168, 5.789], [9.202, 8.884, 5.476], [6.725, 13.353, 9.563], [8.954, 10.432, 8.692], [5.219, 8.091, 2.559], [10.374, 12.043, 5.773], [1.043, 1.268, 8.939], [7.37, 12.682, 3.778], [2.556, 11.313, 8.279], [1.948, 3.522, 2.615], [1.397, 7.204, 2.595], [7.216, 8.163, 13.384], [1.496, 9.761, 12.955], [5.874, 11.157, 6.936], [9.705, 6.735, 6.312], [9.244, 4.897, 13.916], [3.376, 8.947, 5.587], [14.274, 12.787, 6.771], [0.007, 6.272, 12.858], [14.486, 10.819, 10.048], [7.477, 11.714, 13.271], [0.412, 13.986, 12.107], [12.361, 12.81, 1.4], [12.214, 7.213, 3.579], [3.223, 2.896, 6.866], [5.369, 11.964, 2.842], [0.516, 7.37, 8.303], [6.867, 2.571, 8.152], [5.562, 4.233, 3.002], [4.485, 14.673, 6.987], [12.491, 4.721, 0.803]], "Te": [[9.034, 14.26, 10.016], [9.882, 0.11, 6.859], [1.489, 0.081, 4.057], [12.442, 9.189, 10.248], [9.964, 7.129, 10.525], [1.219, 9.871, 1.627], [7.566, 1.915, 12.478], [1.115, 4.921, 0.455], [14.074, 7.434, 5.845], [10.838, 1.941, 12.389], [12.953, 11.807, 4.819], [10.666, 11.592, 10.157], [5.456, 13.84, 0.087], [13.228, 8.777, 0.034], [3.413, 6.888, 1.082], [12.797, 5.021, 6.022], [4.514, 8.029, 7.747], [2.548, 5.128, 5.775], [4.641, 3.446, 10.349], [11.386, 12.269, 13.831], [8.82, 9.594, 1.709], [7.772, 0.512, 3.174], [3.245, 8.238, 11.769], [1.893, 2.857, 13.377], [13.598, 2.495, 12.549], [9.017, 13.668, 14.302], [2.755, 13.121, 11.74], [0.95, 10.872, 4.15], [10.331, 0.317, 4.025], [9.039, 2.797, 6.878], [11.848, 9.414, 2.391], [5.918, 10.008, 1.066], [5.159, 0.453, 12.437], [8.038, 6.55, 8.343], [7.569, 5.291, 4.185], [4.228, 0.333, 3.741], [11.833, 5.241, 9.87], [2.301, 4.626, 11.291]]}}, "structure_relaxed_by_dft": {"cubic_cell_side_angstrom": 14.778, "positions_angstrom": {"As": [[7.919, 3.267, 0.512], [0.336, 10.38, 7.662], [6.715, 8.71, 11.238], [3.236, 11.933, 6.582], [10.391, 5.844, 0.376], [8.855, 9.674, 13.909], [0.155, 13.77, 9.767], [12.994, 0.008, 0.607], [10.95, 10.134, 7.07], [6.669, 5.337, 0.988], [2.728, 11.603, 13.912], [6.466, 13.686, 7.292], [1.23, 1.215, 1.807], [5.481, 2.477, 6.695], [12.751, 4.564, 12.892], [2.762, 6.421, 8.085], [6.181, 4.746, 11.91], [13.701, 1.907, 8.712]], "Se": [[0.831, 12.372, 0.35], [9.302, 3.319, 2.521], [5.457, 6.724, 10.561], [4.826, 10.187, 11.359], [13.669, 1.407, 2.472], [5.002, 4.783, 14.019], [13.476, 1.358, 6.33], [11.107, 7.37, 13.366], [12.656, 14.606, 9.393], [5.971, 6.342, 6.581], [10.377, 3.202, 9.704], [10.851, 1.083, 0.089], [4.547, 1.211, 1.277], [14.742, 3.205, 5.629], [9.463, 9.179, 5.437], [6.431, 13.221, 9.677], [9.117, 10.67, 8.544], [5.268, 8.165, 3.106], [11.038, 12.248, 5.945], [1.164, 1.163, 9.173], [7.828, 12.73, 3.952], [2.585, 10.662, 8.562], [2.163, 3.412, 2.33], [1.416, 7.507, 3.054], [7.084, 8.009, 13.533], [1.341, 9.962, 12.781], [5.619, 11.501, 6.736], [9.8, 6.916, 6.002], [9.256, 4.384, 13.621], [2.599, 10.163, 5.105], [0.071, 12.694, 6.81], [14.561, 6.217, 12.661], [14.429, 10.768, 9.971], [7.361, 11.547, 13.549], [0.066, 13.786, 12.187], [12.163, 12.802, 1.744], [12.15, 6.868, 3.66], [3.136, 3.095, 6.816], [5.743, 12.268, 3.023], [0.555, 7.28, 8.343], [6.474, 3.027, 8.828], [5.66, 4.239, 2.917], [4.435, 0.258, 7.059], [12.508, 4.723, 0.526]], "Te": [[8.587, 14.323, 10.364], [9.783, 0.373, 7.118], [1.891, 0.258, 4.163], [12.419, 9.29, 10.512], [9.804, 6.996, 11.168], [1.157, 9.697, 1.504], [7.739, 1.613, 12.132], [1.156, 4.877, 0.459], [13.919, 7.273, 5.966], [11.445, 1.027, 12.309], [13.399, 12.056, 4.819], [10.55, 11.329, 10.579], [5.575, 13.872, 0.157], [13.462, 9.007, 0.315], [3.464, 6.935, 1.673], [12.792, 4.822, 6.252], [4.488, 8.362, 7.46], [2.824, 5.353, 5.684], [4.362, 3.37, 10.515], [11.369, 11.967, 14.219], [8.724, 9.465, 1.776], [8.255, 0.463, 3.107], [3.087, 8.283, 11.816], [2.181, 3.272, 13.152], [13.981, 2.212, 12.636], [9.021, 13.455, 14.392], [2.589, 13.503, 12.032], [1.626, 11.86, 3.306], [10.628, 0.683, 4.502], [9.087, 3.077, 7.401], [11.818, 9.101, 2.544], [5.907, 10.045, 1.473], [5.222, 0.644, 12.613], [8.15, 6.445, 7.921], [7.822, 4.988, 3.972], [4.655, 0.683, 3.782], [11.516, 5.481, 9.601], [1.651, 5.193, 11.169]]}}, "run_times": ["melt and quench on a learned NEP in LAMMPS, and an anneal on PET-MAD-S 1.6, 6 runs (100 atoms): 898 to 1,132 s each on 4 vCPUs (AMD EPYC).", "r²SCAN+rVV10 relaxation in VASP, 6 runs (100 atoms): 1,377 to 4,400 s each on 16 vCPUs (AMD EPYC, Intel Xeon).", "r²SCAN response to a field in VASP, 2 runs (100 atoms): 2,559 to 3,622 s each on 16 vCPUs (AMD EPYC).", "r²SCAN+rVV10 force constants in VASP, 2 runs (100 atoms): 669 to 740 s each on 16 vCPUs (AMD EPYC).", "r²SCAN+rVV10 elastic constants in VASP, 5 runs (100 atoms): 1,138 to 1,935 s each on 16 vCPUs (AMD EPYC, Intel Xeon).", "HSE06 levels in VASP, 4 runs (100 atoms): 233 to 318 s each on 16 vCPUs (AMD EPYC, Intel Xeon).", "r²SCAN optical spectrum in VASP, 4 runs (100 atoms): 547 to 835 s each on 16 vCPUs (AMD EPYC, Intel Xeon).", "r²SCAN response to a field in VASP, with no result, 2 runs: 132 s each on 16 vCPUs (AMD EPYC).", "r²SCAN+rVV10 elastic constants in VASP, with no result: 1,369 s on 16 vCPUs (AMD EPYC)."]}